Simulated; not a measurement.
{"formula": "Cs2VO(P2O7)", "space_group": "Pnma", "property": "magnetic ordering temperature, exchange couplings and magnons", "method": {"name": "r²SCAN+U (U = 1 eV on V) fit to collinear orders' energies, with a classical Monte Carlo", "program": "The DFT code and UppASD 6.0.2", "known_error": "On oxides and fluorides with a U it was mostly too low, and came within a quarter of the measured ordering temperature for 7 of 9 in our first test but only 1 of 11 in a second, where it gave 0.1 to 2 times the measured one, and it was far too high for a ferromagnetic iodide."}, "notes": ["These values belong to the calculated collinear order, which may well not be the real one, and another order would have others.", "The couplings are from the energies of collinear orders, with the relaxed crystal held. 13 runs were made, in cells of up to 104 atoms. The k-meshes have 8 to 12 points.", "The Curie–Weiss temperature is much rougher than an ordering temperature, and can have the wrong sign where couplings compete.", "A coupling's neighbours are the number of such pairs that an atom of its first site has, on average.", "With the same couplings, quantum spins S would have mean-field and Curie–Weiss temperatures (S + 1)/S times as large as these classical ones.", "With a U the couplings and magnons may still be too strong. Classical spins order too low, which can hide that in the temperature.", "The remaining notes are on the crystal's structure and ground state.", "r²SCAN+U can choose the wrong magnetic order, or give one to a crystal that really has none.", "A U can give moments to a compound with one d electron that really has none, as it does the metal SrVO₃, and VO₂, whose ions really pair."], "caution": "The crystal's structure or ground state is in some doubt; see the notes after the results.", "structure": {"cell": {"a": 13.402, "b": 7.264, "c": 9.542}, "sites": [["Cs", "4c", 0.0946, 0.25, 0.1277], ["Cs", "4c", 0.3997, 0.25, 0.914], ["V", "4c", 0.2879, 0.25, 0.4805], ["P", "8d", 0.1592, 0.0468, 0.7284], ["O", "4c", 0.1636, 0.25, 0.7996], ["O", "4c", 0.3994, 0.25, 0.5396], ["O", "8d", 0.0538, 0.5127, 0.711], ["O", "8d", 0.2154, 0.0631, 0.5882], ["O", "8d", 0.2233, 0.566, 0.8292]], "relaxed_in": "r²SCAN+U (U = 1 eV on V)", "starting_structure": "a measured one from the Crystallography Open Database"}, "values": {"curie_temperature_K": 0.47, "mean_field_temperature_K": 0.78, "curie_weiss_temperature_K": 0.78, "model_keeps_the_order": true, "magnon_bandwidth_meV": 0.79, "spin_wave_stiffness_meV_Å2": 1.7, "exchange_stiffness_pJ_per_m": 0.0, "mean_spins_with_what_they_induce_μB": {"V": 1.0}, "chief_couplings": [{"pair": "V–V", "distance_Å": 6.08, "neighbours": 4, "J_meV": 0.05}, {"pair": "V–V", "distance_Å": 6.76, "neighbours": 2, "J_meV": 0.0}, {"pair": "V–V", "distance_Å": 7.26, "neighbours": 2, "J_meV": 0.0}, {"pair": "V–V", "distance_Å": 8.02, "neighbours": 2, "J_meV": 0.0}, {"pair": "V–V", "distance_Å": 8.45, "neighbours": 2, "J_meV": 0.0}]}, "ground_state": {"method": "r²SCAN+U", "program": "dft", "energy_above_hull_meV_per_atom": 0, "magnetic_order": "ferromagnetic", "kind_of_order_is_decided_in_this_method": false}, "notes_on_the_results": {"notes": ["They are fitted to E = −Σ J e·e over pairs of unit vectors, so a positive J favours parallel spins. There are 6 couplings, out to 8.5 Å, which take in those of longer bonds. Of the couplings, 1 is too small to tell from none, and taken as none. The fit misses the energies by 0.00 meV per spin, where those energies span 0.20 meV per spin.", "All of one atom's couplings add up to: V +0.20 meV.", "In the model this order is stable against every small turn, so no spiral, canting or other order lies lower.", "The magnons are from linear spin-wave theory without anisotropy. Their stiffness is the geometric mean of three principal values that run from 0.40 to 4.4 meV Å².", "The remaining notes are on the crystal's structure and ground state.", "The magnetic order is undecided, since the lowest states are too close to rank with confidence."]}, "run_times": {"this_property": ["r²SCAN+U single point, 13 runs (spin-polarised): from 15 s (52 atoms, 12 k-points) to 59 s (104 atoms, 8 k-points) on 16 vCPUs (AMD EPYC), summing to 8.2 min.", "UppASD, classical Heisenberg Monte Carlo temperature scan with the model's ground state and spin waves (4 spins and 24 couplings per cell, supercells of some thousands of spins): 51 s on 16 vCPUs (AMD EPYC).", "Together these used 2.4 vCPU-hours."]}}